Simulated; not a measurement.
{"material": "amorphous SiO₂/largely crystalline HfO₂ with an oxide layer of 75% Mg and 25% Ba", "family": "dipole layers between amorphous silica and largely crystalline hafnia", "design": {"dopant": "Mg", "codopant": "Ba", "share": 25}, "added_cations_1e14_per_cm2": {"Ba": 1.81, "Mg": 5.44}, "method": "Learned potentials made this structure. NEP89 quenched the two films, and PET-MAD relaxed them, and then, with every mass set to 25 u, melted the middle of the stack at 5000 K, held it at 3200 K for 4.5 ps, cooled it to 1400 K in 9 ps and then to 100 K, and relaxed it. r²SCAN at 500 eV (PAW, Γ point, dipole correction) then relaxed it for up to 12 steps, towards 0.12 eV/Å. Atoms tagged 0 stayed where the potentials put them, and those tagged 2 moved as one body. The undoped stacks' and crystalline oxides' values were calculated beforehand in the DFT code, with the same PAW files. A threshold shift is the vacuum step of a blank, which is the same stack with a layer of HfO₂, less this stack's.", "check_against_measurements": "This method missed its check: for six elements, differences between mean shifts were 0.32 V off, where 0.25 was allowed and predicting no change gives 0.44. That supports a large change's direction, and not its size. The other quantities are unchecked. No measured shift was compared for Ba.", "limits": "There is no silicon channel, gate metal or fixed charge, and the layer was put at the interface by hand. The potentials have no explicit long-range electrostatics. PET-MAD's energies favour large dipoles more than r²SCAN's do, so it probably exaggerates differences between layers. The slab's free faces can set its gap. The melt's height is fixed by an assumed volume for each oxide, which the added thickness mostly repeats.", "note": "This is one small glass. Its step scatters from glass to glass by 0.6 to 1.2 V, depending on the layer, so only the mean of many is a prediction. A state's shares are as the DFT code divides it among the atoms, and another division would give other shares.", "zero_of_the_shifts": "The blank only adds HfO₂ to HfO₂, which should shift nothing, yet its vacuum step lies 0.26 ± 0.05 V from that of the stack with no layer, for an unknown cause. So the zero of these shifts is unsure by about that much, and those from the blank were mostly more negative than the measured ones.", "threshold_shift_of_all_cells_V": {"mean": -0.705, "standard_error": 0.079, "cells": 128, "mean_from_the_stack_with_no_layer": -0.441}, "r2SCAN": {"vacuum_step_hafnia_less_silica_eV": -1.372, "slab_gap_eV": 3.971, "highest_filled_state_shares": {"O": 0.95, "Si": 0.01, "Hf": 0.03, "Mg": 0.01, "Ba": 0.0}, "lowest_empty_state_shares": {"O": 0.4, "Si": 0.0, "Hf": 0.59, "Mg": 0.01, "Ba": 0.0}, "threshold_shift_V": -0.25, "largest_force_left_eV_per_angstrom": 0.088, "dopants": {"Ba": {"effective_coordination_number": 5.83, "oxygen_bond_angstrom": 2.681, "share_of_its_oxygens_on_Si": 0.5, "share_of_its_oxygens_on_Hf": 0.75}, "Mg": {"effective_coordination_number": 4.33, "oxygen_bond_angstrom": 2.066, "share_of_its_oxygens_on_Si": 0.38, "share_of_its_oxygens_on_Hf": 0.79}}, "Si_O_Si_bridges": 41, "oxygens_on_one_Si": 14, "O_O_bonds": 0}, "structure_from_the_learned_potentials": {"cell_angstrom": [10.5, 10.5, 28.0], "elements": "O Si O Si O O O Si Si Si Si O O O O O O O Si O O O O O O O O Si Si O O O Si Si Si Si O O O O O Si O Si Si O O Si O O O Si Si Si O O Si O O O O O O O O O O Si Si O O Si O O O O Hf O Hf O Hf O O O O O O O Hf O O O O Hf O Hf Hf Hf Hf Hf O O O O O O O O Hf Hf O O O O O O O O Hf Hf O O Hf O Hf O O Hf O Hf O Hf O O Hf O Hf O Hf Hf O Hf O O O O O O Mg O Ba Mg Mg O Mg O O Mg Ba Mg", "tags": "1110001101110111100011001101110100101100111100011110000000010000010000011221121111111212211212212211222212111121112221121222222221121121221211221111111111111111", "positions_angstrom": [[8.412, 2.938, 11.805], [4.662, 2.286, 16.419], [6.699, 2.409, 9.957], [8.991, 2.382, 6.176], [5.299, 9.043, 7.075], [9.316, 6.219, 5.09], [6.324, 5.825, 15.542], [5.747, 10.339, 12.25], [4.609, 7.704, 7.658], [1.803, 2.046, 9.624], [9.074, 3.257, 13.243], [2.925, 9.424, 10.756], [9.418, 9.768, 7.437], [2.246, 5.329, 12.112], [6.857, 5.664, 9.494], [6.002, 3.732, 12.39], [4.158, 5.216, 9.425], [3.86, 3.095, 7.963], [1.38, 1.75, 6.535], [6.755, 5.609, 5.082], [4.781, 2.472, 14.834], [4.899, 7.609, 9.255], [10.026, 8.776, 5.089], [5.055, 3.831, 5.823], [4.255, 5.336, 13.804], [6.819, 9.281, 12.777], [8.08, 2.36, 7.53], [5.388, 6.169, 9.898], [6.836, 2.625, 11.578], [10.198, 9.11, 9.677], [10.437, 7.407, 7.287], [8.015, 3.937, 14.337], [5.292, 5.45, 5.756], [2.692, 6.386, 6.107], [3.82, 0.131, 10.151], [8.342, 5.941, 8.715], [5.056, 6.115, 11.474], [9.56, 5.486, 9.667], [0.071, 2.704, 6.448], [8.96, 0.892, 5.471], [1.899, 3.749, 9.539], [2.993, 9.042, 12.335], [0.615, 1.265, 10.421], [9.902, 0.084, 10.436], [9.948, 10.167, 5.939], [8.339, 5.241, 7.275], [8.464, 3.611, 5.257], [7.543, 1.519, 8.835], [8.76, 0.848, 9.601], [1.601, 9.179, 13.028], [2.539, 4.62, 17.892], [4.161, 2.634, 6.441], [5.199, 0.071, 7.59], [8.218, 5.172, 5.656], [0.951, 0.298, 5.936], [2.693, 2.35, 5.769], [10.4, 7.28, 5.656], [2.547, 5.174, 7.2], [3.906, 0.121, 8.568], [9.457, 10.401, 11.953], [8.208, 7.57, 8.556], [5.4, 6.366, 7.123], [3.919, 6.022, 5.072], [6.625, 0.3, 8.297], [1.715, 1.569, 8.098], [3.124, 1.572, 10.473], [4.995, 1.237, 6.464], [9.597, 8.398, 8.287], [3.162, 4.442, 8.528], [3.12, 7.67, 7.001], [1.366, 6.71, 5.255], [3.704, 5.966, 12.405], [8.318, 2.77, 19.398], [1.95, 9.75, 22.923], [1.951, 6.252, 22.928], [8.464, 1.714, 17.083], [6.923, 2.71, 18.002], [1.948, 2.749, 22.924], [6.862, 9.739, 17.258], [7.122, 10.041, 15.352], [4.297, 8.206, 18.798], [1.383, 3.263, 15.364], [0.378, 2.826, 19.187], [5.32, 6.227, 18.968], [3.306, 1.95, 17.231], [4.355, 4.502, 20.914], [1.3, 6.377, 15.259], [9.605, 4.508, 20.913], [3.101, 8.001, 22.499], [3.159, 9.909, 18.677], [10.384, 4.432, 17.126], [9.608, 8.0, 20.914], [0.24, 9.73, 19.277], [3.097, 1.0, 22.496], [6.876, 1.003, 21.11], [9.34, 8.05, 18.757], [0.515, 9.75, 21.394], [5.766, 6.252, 21.398], [6.764, 6.313, 17.447], [1.575, 9.56, 17.544], [9.602, 1.006, 20.911], [1.63, 4.502, 21.109], [9.641, 9.754, 22.862], [9.639, 2.754, 22.864], [0.67, 0.982, 17.335], [9.643, 6.252, 22.87], [5.382, 2.729, 19.32], [7.926, 7.93, 17.201], [1.303, 6.182, 17.259], [9.328, 4.582, 18.891], [6.88, 4.503, 21.108], [0.172, 8.004, 17.252], [10.391, 4.146, 12.882], [4.24, 10.038, 12.955], [4.351, 1.001, 20.914], [7.202, 6.251, 22.927], [4.392, 9.753, 22.872], [5.673, 1.146, 17.135], [5.837, 4.202, 14.358], [8.347, 1.002, 22.496], [2.118, 9.522, 15.709], [4.392, 6.249, 22.867], [8.351, 8.001, 22.498], [1.635, 8.001, 21.108], [3.098, 4.499, 22.498], [7.199, 2.754, 22.925], [6.882, 8.0, 21.11], [5.762, 2.753, 21.398], [7.201, 9.75, 22.924], [9.633, 1.089, 18.753], [2.665, 7.521, 17.867], [5.763, 9.751, 21.399], [5.67, 9.746, 19.209], [8.353, 9.955, 18.613], [0.512, 2.752, 21.395], [7.797, 4.418, 17.38], [8.349, 4.502, 22.497], [1.626, 1.001, 21.107], [1.496, 2.961, 17.299], [0.514, 6.253, 21.398], [5.457, 8.181, 17.13], [8.462, 10.374, 13.761], [4.357, 8.007, 20.917], [4.389, 2.751, 22.866], [3.538, 7.571, 12.698], [9.357, 1.862, 14.099], [9.811, 9.39, 14.578], [8.192, 6.285, 19.033], [9.085, 3.276, 15.935], [5.322, 10.436, 10.697], [5.353, 7.994, 14.57], [0.436, 4.881, 10.955], [4.278, 4.439, 18.863], [6.535, 1.255, 12.487], [4.387, 0.909, 18.936], [5.32, 3.709, 16.933], [0.241, 6.209, 19.178], [0.912, 8.29, 14.693], [1.418, 0.956, 14.121], [1.415, 4.806, 14.05]]}, "structure_after_r2SCAN": {"cell_angstrom": [10.5, 10.5, 28.0], "elements": "O Si O Si O O O Si Si Si Si O O O O O O O Si O O O O O O O O Si Si O O O Si Si Si Si O O O O O Si O Si Si O O Si O O O Si Si Si O O Si O O O O O O O O O O Si Si O O Si O O O O Hf O Hf O Hf O O O O O O O Hf O O O O Hf O Hf Hf Hf Hf Hf O O O O O O O O Hf Hf O O O O O O O O Hf Hf O O Hf O Hf O O Hf O Hf O Hf O O Hf O Hf O Hf Hf O Hf O O O O O O Mg O Ba Mg Mg O Mg O O Mg Ba Mg", "tags": "1110001101110111100011001101110100101100111100011110000000010000010000011221121111111212211212212211222212111121112221121222222221121121221211221111111111111111", "positions_angstrom": [[8.537, 3.1, 11.667], [5.103, 2.535, 16.216], [6.749, 2.485, 9.916], [8.991, 2.382, 6.176], [5.299, 9.043, 7.075], [9.316, 6.219, 5.09], [6.678, 6.212, 15.43], [5.845, 10.503, 12.221], [4.609, 7.704, 7.658], [1.81, 2.066, 9.612], [9.24, 3.401, 13.086], [3.001, 9.488, 10.743], [9.418, 9.768, 7.437], [2.43, 5.445, 12.122], [6.864, 5.648, 9.467], [6.201, 3.93, 12.353], [4.165, 5.21, 9.432], [3.86, 3.095, 7.963], [1.38, 1.75, 6.535], [6.755, 5.609, 5.082], [5.072, 2.666, 14.632], [4.901, 7.613, 9.245], [10.026, 8.776, 5.089], [5.055, 3.831, 5.823], [4.474, 5.561, 13.848], [6.881, 9.436, 12.781], [8.08, 2.36, 7.53], [5.406, 6.176, 9.872], [6.947, 2.783, 11.52], [10.253, 9.11, 9.638], [10.437, 7.407, 7.287], [8.311, 4.134, 14.252], [5.292, 5.45, 5.756], [2.692, 6.386, 6.107], [3.876, 0.204, 10.149], [8.342, 5.941, 8.715], [5.153, 6.212, 11.451], [9.594, 5.526, 9.634], [0.071, 2.704, 6.448], [8.96, 0.892, 5.471], [1.892, 3.771, 9.527], [3.084, 9.178, 12.331], [0.631, 1.283, 10.404], [9.94, 0.08, 10.382], [9.948, 10.167, 5.939], [8.339, 5.241, 7.275], [8.464, 3.611, 5.257], [7.55, 1.523, 8.83], [8.772, 0.843, 9.584], [1.695, 9.349, 13.014], [3.043, 4.989, 17.683], [4.161, 2.634, 6.441], [5.199, 0.071, 7.59], [8.218, 5.172, 5.656], [0.951, 0.298, 5.936], [2.693, 2.35, 5.769], [10.4, 7.28, 5.656], [2.547, 5.174, 7.2], [3.906, 0.121, 8.568], [9.515, 10.344, 11.884], [8.208, 7.57, 8.556], [5.4, 6.366, 7.123], [3.919, 6.022, 5.072], [6.625, 0.3, 8.297], [1.715, 1.569, 8.098], [3.149, 1.638, 10.454], [4.995, 1.237, 6.464], [9.597, 8.398, 8.287], [3.162, 4.442, 8.528], [3.12, 7.67, 7.001], [1.366, 6.71, 5.255], [3.863, 6.115, 12.441], [8.794, 3.172, 19.218], [2.456, 10.174, 22.775], [2.457, 6.677, 22.779], [9.004, 2.139, 16.91], [7.427, 3.112, 17.771], [2.455, 3.174, 22.775], [7.315, 10.082, 17.149], [7.301, 10.371, 15.243], [4.774, 8.6, 18.689], [1.343, 3.524, 15.271], [0.889, 3.219, 19.033], [5.808, 6.61, 18.838], [3.752, 2.361, 17.083], [4.862, 4.927, 20.766], [1.609, 6.655, 15.166], [10.111, 4.932, 20.764], [3.607, 8.425, 22.351], [3.681, 10.317, 18.51], [10.859, 4.895, 17.081], [10.115, 8.424, 20.766], [0.743, 10.12, 19.132], [3.604, 1.425, 22.348], [7.382, 1.427, 20.962], [9.837, 8.464, 18.607], [1.021, 10.175, 21.246], [6.272, 6.676, 21.25], [7.239, 6.74, 17.284], [2.078, 9.947, 17.414], [10.108, 1.431, 20.763], [2.136, 4.927, 20.961], [10.148, 10.179, 22.714], [10.146, 3.179, 22.715], [1.173, 1.344, 17.216], [10.149, 6.676, 22.721], [5.892, 3.192, 19.119], [8.44, 8.329, 17.038], [1.773, 6.559, 17.158], [9.757, 5.017, 18.772], [7.386, 4.928, 20.96], [0.663, 8.402, 17.086], [10.562, 4.291, 12.739], [4.313, 10.226, 12.905], [4.858, 1.426, 20.765], [7.708, 6.676, 22.778], [4.898, 10.177, 22.723], [6.127, 1.488, 17.026], [6.134, 4.498, 14.327], [8.853, 1.427, 22.347], [2.547, 9.826, 15.561], [4.898, 6.674, 22.719], [8.858, 8.426, 22.35], [2.141, 8.426, 20.959], [3.604, 4.924, 22.349], [7.705, 3.178, 22.776], [7.388, 8.425, 20.961], [6.268, 3.178, 21.249], [7.707, 10.175, 22.776], [10.114, 1.483, 18.599], [3.17, 7.904, 17.732], [6.269, 10.175, 21.25], [6.17, 10.148, 19.077], [8.85, 10.368, 18.465], [1.019, 3.177, 21.246], [8.247, 4.858, 17.25], [8.856, 4.927, 22.349], [2.133, 1.426, 20.959], [1.922, 3.335, 17.183], [1.021, 6.677, 21.25], [5.949, 8.532, 17.056], [8.639, 10.56, 13.692], [4.863, 8.432, 20.768], [4.895, 3.176, 22.718], [3.65, 7.72, 12.694], [9.554, 1.982, 13.842], [10.04, 9.75, 14.626], [8.67, 6.727, 18.908], [9.692, 3.687, 15.756], [5.391, 10.567, 10.67], [5.345, 8.298, 14.621], [0.516, 4.946, 10.858], [4.731, 4.867, 18.76], [6.656, 1.413, 12.418], [4.9, 1.327, 18.79], [5.87, 3.971, 16.536], [0.736, 6.649, 19.054], [1.099, 8.59, 14.762], [1.624, 1.208, 13.987], [1.54, 5.071, 13.943]]}, "run_times": ["melt and quench of 2 cells with the learned potential PET-MAD, 64 runs (160 atoms): 1,922 to 4,741 s each on 4 vCPUs (AMD EPYC, Intel Xeon).", "r²SCAN relaxation, 128 runs (160 atoms): 96 to 1,049 s each on 16 vCPUs (AMD EPYC, Intel Xeon).", "HSE06 single point, 4 runs (160 atoms): 416 to 700 s each on 16 vCPUs (AMD EPYC, Intel Xeon)."]}